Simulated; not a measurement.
{"series": "the step X–H + H in a bond of the channel → bare X + H₂, in a cell of charge +1 (X is the site's own atom), at the dangling bonds in a stack of HfO₂/SiO₂ on Si₀.₇₅Ge₀.₂₅(001)", "what_changes": "the site", "about": "These values are gathered from the members' own records, and the series may have further members that aren't given here. A pair of members is compared in the methods that have both. The methods disagree on it if two put it in opposite orders, each by more than any stated margin, and it's otherwise too close to tell if one is within that margin. Signs are counted likewise. A percentage is null where the mean size is within the margin. Agreement between methods doesn't show that they're right.", "quantities": [{"quantity": "the barrier from the start, in eV", "methods_and_checks": ["Plane-wave PAW DFT, with waves that fade out about a cutoff of 510 eV and end at 561, the one k-point (¼, ¼, ¼) and 0.01 eV of Gaussian smearing. A learned potential proposed each route, and r²SCAN and HSE06 each relaxed its ends and its elastic band, unless a member's note says otherwise. The other hybrids are single points on HSE06's path, and the other functionals on r²SCAN's. Each member has its own lowest route, so the partner atoms can differ, as well as what the series changes. A route has a start and an end. Each is this route's own local minimum, with the reactants or the products side by side, and their lowest form can lie well under it. A site alone was relaxed once from the clean stack's structure, with no search for lower forms. Against 10 measured activation energies of H₂'s reaction with dangling bonds and of the H's loss, with zero-point terms, HSE06 was 0.35 eV off on average (16% of their size). That missed our marks, but beat predicting no change between like cases. The others' mean misses were: HISS 0.36 eV (17%), r²SCAN 0.39 eV (18%). At the Si and Ge of a channel, its barriers counted from H₂ in the gas were on average 0.33 eV too low (21%), and its energies to free an H atom 0.48 eV too high (18%). Some of the measured barriers count from H₂ dissolved in the oxide, which could move that first error by 0.1 eV (6%) either way. Those are all in Si, SiGe, SiC or SiO₂, and no other material's, passivant's or step's energy was checked. For HfO₂/SiO₂ on Si₀.₇₅Ge₀.₂₅(001), the HSE06 barrier for holes from amorphous HfO₂ into amorphous SiO₂, as a mean over its interfaces, is 0.54 eV (53%) under the median of 2 laboratories' measurements. "], "members": [{"member": "a dangling bond on Si, backed by one Ge, one O and one Si, at H102, 0.6 Å into the Si₀.₇₅Ge₀.₂₅ from interface 1, the upper (001) face of Si₀.₇₅Ge₀.₂₅ under SiO₂", "HSE06": 0.85, "HISS": 0.98, "r²SCAN": 0.83}, {"member": "a dangling bond on Si, backed by two Ge and one O, at H114, 0.4 Å into the Si₀.₇₅Ge₀.₂₅ from interface 4, the lower (001) face of Si₀.₇₅Ge₀.₂₅ under SiO₂", "HSE06": 1.25, "HISS": 1.4, "r²SCAN": 1.22}, {"member": "a dangling bond on Si, backed by two Ge and one Si, at H116, 0.6 Å into the Si₀.₇₅Ge₀.₂₅ from interface 4, the lower (001) face of Si₀.₇₅Ge₀.₂₅ under SiO₂", "note": "In HSE06 the program warned that an end may lie above its minimum, which would make the barrier from it too low. In HSE06 the path dips at least 0.07 eV under its end on that side of the top, so the barrier from that dip is higher.", "HSE06": 0.77, "HISS": 0.88, "r²SCAN": 0.77}, {"member": "a dangling bond on Si, backed by two Si and one Ge, at H104, 0.4 Å into the Si₀.₇₅Ge₀.₂₅ from interface 1, the upper (001) face of Si₀.₇₅Ge₀.₂₅ under SiO₂", "note": "In r²SCAN another route's start, with the reactants placed otherwise, lies 0.11 eV under this one's, so the barrier from there is that much higher.", "HSE06": 0.83, "HISS": 0.98, "r²SCAN": 0.85}], "agreement": {"margin": 0.05, "all methods": {"on_each_member's_sign": {"agree": 4, "disagree": 0}, "on_each_pair's_order": {"agree": 5, "disagree": 0, "too_close_to_tell": 1}}, "HISS against HSE06": {"on_each_member's_sign": {"agree": 4, "disagree": 0}, "on_each_pair's_order": {"agree": 5, "disagree": 0, "too_close_to_tell": 1}, "mean_difference": 0.135, "mean_absolute_difference_as_percent_of_the_mean_size": 14.6, "mean_absolute_difference_in_changes_between_members_as_percent_of_their_mean_size": 9.6}, "r²SCAN against HSE06": {"on_each_member's_sign": {"agree": 4, "disagree": 0}, "on_each_pair's_order": {"agree": 5, "disagree": 0, "too_close_to_tell": 1}, "mean_difference": -0.0075, "mean_absolute_difference_as_percent_of_the_mean_size": 1.9, "mean_absolute_difference_in_changes_between_members_as_percent_of_their_mean_size": 11.6}}}, {"quantity": "the reverse barrier, in eV", "methods_and_checks": ["Plane-wave PAW DFT, with waves that fade out about a cutoff of 510 eV and end at 561, the one k-point (¼, ¼, ¼) and 0.01 eV of Gaussian smearing. A learned potential proposed each route, and r²SCAN and HSE06 each relaxed its ends and its elastic band, unless a member's note says otherwise. The other hybrids are single points on HSE06's path, and the other functionals on r²SCAN's. Each member has its own lowest route, so the partner atoms can differ, as well as what the series changes. A route has a start and an end. Each is this route's own local minimum, with the reactants or the products side by side, and their lowest form can lie well under it. A site alone was relaxed once from the clean stack's structure, with no search for lower forms. Against 10 measured activation energies of H₂'s reaction with dangling bonds and of the H's loss, with zero-point terms, HSE06 was 0.35 eV off on average (16% of their size). That missed our marks, but beat predicting no change between like cases. The others' mean misses were: HISS 0.36 eV (17%), r²SCAN 0.39 eV (18%). At the Si and Ge of a channel, its barriers counted from H₂ in the gas were on average 0.33 eV too low (21%), and its energies to free an H atom 0.48 eV too high (18%). Some of the measured barriers count from H₂ dissolved in the oxide, which could move that first error by 0.1 eV (6%) either way. Those are all in Si, SiGe, SiC or SiO₂, and no other material's, passivant's or step's energy was checked. For HfO₂/SiO₂ on Si₀.₇₅Ge₀.₂₅(001), the HSE06 barrier for holes from amorphous HfO₂ into amorphous SiO₂, as a mean over its interfaces, is 0.54 eV (53%) under the median of 2 laboratories' measurements. "], "members": [{"member": "a dangling bond on Si, backed by one Ge, one O and one Si, at H102, 0.6 Å into the Si₀.₇₅Ge₀.₂₅ from interface 1, the upper (001) face of Si₀.₇₅Ge₀.₂₅ under SiO₂", "HSE06": 0.76, "HISS": 0.81, "r²SCAN": 0.75}, {"member": "a dangling bond on Si, backed by two Ge and one O, at H114, 0.4 Å into the Si₀.₇₅Ge₀.₂₅ from interface 4, the lower (001) face of Si₀.₇₅Ge₀.₂₅ under SiO₂", "HSE06": 0.83, "HISS": 0.91, "r²SCAN": 0.85}, {"member": "a dangling bond on Si, backed by two Ge and one Si, at H116, 0.6 Å into the Si₀.₇₅Ge₀.₂₅ from interface 4, the lower (001) face of Si₀.₇₅Ge₀.₂₅ under SiO₂", "note": "In HSE06 the program warned that an end may lie above its minimum, which would make the barrier from it too low. In HSE06 the path dips at least 0.07 eV under its end on that side of the top, so the barrier from that dip is higher.", "HSE06": 0.2, "HISS": 0.23, "r²SCAN": 0.38}, {"member": "a dangling bond on Si, backed by two Si and one Ge, at H104, 0.4 Å into the Si₀.₇₅Ge₀.₂₅ from interface 1, the upper (001) face of Si₀.₇₅Ge₀.₂₅ under SiO₂", "note": "In r²SCAN another route's start, with the reactants placed otherwise, lies 0.11 eV under this one's, so the barrier from there is that much higher.", "HSE06": 0.57, "HISS": 0.59, "r²SCAN": 0.64}], "agreement": {"margin": 0.05, "all methods": {"on_each_member's_sign": {"agree": 4, "disagree": 0}, "on_each_pair's_order": {"agree": 6, "disagree": 0}}, "HISS against HSE06": {"on_each_member's_sign": {"agree": 4, "disagree": 0}, "on_each_pair's_order": {"agree": 6, "disagree": 0}, "mean_difference": 0.045, "mean_absolute_difference_as_percent_of_the_mean_size": 7.6, "mean_absolute_difference_in_changes_between_members_as_percent_of_their_mean_size": 9.6}, "r²SCAN against HSE06": {"on_each_member's_sign": {"agree": 4, "disagree": 0}, "on_each_pair's_order": {"agree": 6, "disagree": 0}, "mean_difference": 0.065, "mean_absolute_difference_as_percent_of_the_mean_size": 11.9, "mean_absolute_difference_in_changes_between_members_as_percent_of_their_mean_size": 29.8}}}, {"quantity": "the reaction energy, in eV", "methods_and_checks": ["Plane-wave PAW DFT, with waves that fade out about a cutoff of 510 eV and end at 561, the one k-point (¼, ¼, ¼) and 0.01 eV of Gaussian smearing. A learned potential proposed each route, and r²SCAN and HSE06 each relaxed its ends and its elastic band, unless a member's note says otherwise. The other hybrids are single points on HSE06's path, and the other functionals on r²SCAN's. Each member has its own lowest route, so the partner atoms can differ, as well as what the series changes. A route has a start and an end. Each is this route's own local minimum, with the reactants or the products side by side, and their lowest form can lie well under it. A site alone was relaxed once from the clean stack's structure, with no search for lower forms. Against 10 measured activation energies of H₂'s reaction with dangling bonds and of the H's loss, with zero-point terms, HSE06 was 0.35 eV off on average (16% of their size). That missed our marks, but beat predicting no change between like cases. The others' mean misses were: HISS 0.36 eV (17%), r²SCAN 0.39 eV (18%). At the Si and Ge of a channel, its barriers counted from H₂ in the gas were on average 0.33 eV too low (21%), and its energies to free an H atom 0.48 eV too high (18%). Some of the measured barriers count from H₂ dissolved in the oxide, which could move that first error by 0.1 eV (6%) either way. Those are all in Si, SiGe, SiC or SiO₂, and no other material's, passivant's or step's energy was checked. For HfO₂/SiO₂ on Si₀.₇₅Ge₀.₂₅(001), the HSE06 barrier for holes from amorphous HfO₂ into amorphous SiO₂, as a mean over its interfaces, is 0.54 eV (53%) under the median of 2 laboratories' measurements. "], "members": [{"member": "a dangling bond on Si, backed by one Ge, one O and one Si, at H102, 0.6 Å into the Si₀.₇₅Ge₀.₂₅ from interface 1, the upper (001) face of Si₀.₇₅Ge₀.₂₅ under SiO₂", "HSE06": 0.1, "HISS": 0.17, "r²SCAN": 0.07}, {"member": "a dangling bond on Si, backed by two Ge and one O, at H114, 0.4 Å into the Si₀.₇₅Ge₀.₂₅ from interface 4, the lower (001) face of Si₀.₇₅Ge₀.₂₅ under SiO₂", "HSE06": 0.42, "HISS": 0.48, "r²SCAN": 0.37}, {"member": "a dangling bond on Si, backed by two Ge and one Si, at H116, 0.6 Å into the Si₀.₇₅Ge₀.₂₅ from interface 4, the lower (001) face of Si₀.₇₅Ge₀.₂₅ under SiO₂", "note": "In HSE06 the program warned that an end may lie above its minimum, which would make the barrier from it too low. In HSE06 the path dips at least 0.07 eV under its end on that side of the top, so the barrier from that dip is higher.", "HSE06": 0.57, "HISS": 0.65, "r²SCAN": 0.38}, {"member": "a dangling bond on Si, backed by two Si and one Ge, at H104, 0.4 Å into the Si₀.₇₅Ge₀.₂₅ from interface 1, the upper (001) face of Si₀.₇₅Ge₀.₂₅ under SiO₂", "note": "In r²SCAN another route's start, with the reactants placed otherwise, lies 0.11 eV under this one's, so the barrier from there is that much higher.", "HSE06": 0.26, "HISS": 0.39, "r²SCAN": 0.21}], "agreement": {"margin": 0.05, "all methods": {"on_each_member's_sign": {"agree": 4, "disagree": 0}, "on_each_pair's_order": {"agree": 5, "disagree": 0, "too_close_to_tell": 1}}, "HISS against HSE06": {"on_each_member's_sign": {"agree": 4, "disagree": 0}, "on_each_pair's_order": {"agree": 6, "disagree": 0}, "mean_difference": 0.085, "mean_absolute_difference_as_percent_of_the_mean_size": 25.2, "mean_absolute_difference_in_changes_between_members_as_percent_of_their_mean_size": 14.0}, "r²SCAN against HSE06": {"on_each_member's_sign": {"agree": 4, "disagree": 0}, "on_each_pair's_order": {"agree": 5, "disagree": 0, "too_close_to_tell": 1}, "mean_difference": -0.08, "mean_absolute_difference_as_percent_of_the_mean_size": 23.7, "mean_absolute_difference_in_changes_between_members_as_percent_of_their_mean_size": 30.6}}}]}